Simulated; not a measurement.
{"formula": "Mg4Rh2PdAu", "space_group": "R-3m", "property": "optical response and colour of a metal", "method": {"name": "r²SCAN", "program": "dft", "known_error": "In our tests on 21 metals, its reflectance near 633 nm missed the measured one by 4 percentage points in the median, but by 19 to 28 in copper, TiN and AuAl₂, and in an earlier test by 38 in VN."}, "notes": ["The spectrum is that of independent particles, without local fields or spin–orbit coupling. The free electrons' damping isn't calculated, but taken as 0.1 eV. The transitions between bands are smeared by 0.1 eV, and their lifetimes, which would smooth peaks and dips, are left out.", "A reflectance is a flat surface's at normal incidence, and the colour is that of its mirror reflection in daylight. They and ε are means over polarisations. The film is free-standing and has that mean ε, and the sunlight is AM1.5G. The sphere is far smaller than the wavelength, and a value for a range is a mean over photon energy.", "The lowest plasmon is taken as the first energy at which ε₁ rises through zero with an ε₂ under 2, or under 5 if that zero is sharp. The strongest peak of energy loss can lie far higher. Over 8 eV ε₁ often grazes zero, so the plasmon can be many eV wide, and another zero could have counted. Its energy hasn't been tested against measurement."], "values": {"unscreened_plasma_energy_of_free_electrons_eV": 5.29, "polarisation_of_plasmon_and_onset": "none, as they are those of the mean ε", "lowest_plasmon_eV": 14.86, "interband_onset_eV": null, "reflectance_percent": {"450 nm": 48, "550 nm": 58, "633 nm": 62, "650 nm": 62}, "permittivity_at_633_nm": {"ε1": -8.0, "ε2": 16}, "interband_ε2": {"0.5 eV": 62, "0.75 eV": 44, "1 eV": 33, "1.25 eV": 26, "1.5 eV": 21, "2 eV": 15, "3 eV": 11, "5 eV": 4.1}, "plasmonic_quality_−ε1/ε2_at_633_nm": 0.52, "colour_CIELAB": {"L*": 81, "a*": 1, "b*": 9, "C*": 9}, "sunlight_absorbed_by_an_opaque_piece_percent": 35, "daylight_through_a_10_nm_film_percent": 32, "width_of_hyperbolic_range_eV": 0.0, "absorption_of_a_small_sphere_in_water_um2_per_um3": {"400 to 700 nm": 22, "700 to 1350 nm": 5.1}, "mean_interband_ε2_from_800_to_2500_nm": 35}, "structure": {"cell": {"a": 4.431, "c": 21.706}, "sites": [["Mg", "6c", 0, 0, 0.123], ["Mg", "6c", 0, 0, 0.3731], ["Rh", "6c", 0, 0, 0.2489], ["Pd", "3a", 0, 0, 0], ["Au", "3b", 0, 0, 0.5]], "relaxed_in": "r²SCAN", "starting_structure": "a calculated one from the Alexandria database"}, "ground_state": {"method": "r²SCAN", "program": "dft", "energy_above_hull_meV_per_atom": 8, "magnetic_order": "none"}, "notes_on_the_results": {"notes": ["The mean ε₁ first rises through zero at 6.40 eV, but with an ε₂ of 2.6 that is too damped to count as a plasmon. With such a loss a zero counts only if its width is under a fifth of its energy, and this one's width is 2.69 eV. The lowest zero that is sharp, or has little loss, is the plasmon at 14.86 eV.", "The mean ε₂ of the transitions between bands is already over 1 at 0.3 eV, the lowest energy that is looked at, so no onset is given. A clear window, in which it stays under 1 just above the plasmon, is looked for only where the plasmon lies under 5 eV.", "The absorption of a small sphere of it in water has no strong, clear peak between 0.5 and 5 eV, but rises to 117 μm² per μm³ by 5 eV. The sphere's plasmon needs ε₁ near −3.5 and a small ε₂."]}, "run_times": {"this_property": ["r²SCAN single point with independent-particle optics (8 atoms, 500 k-points, 110 bands, k·p interpolation between the k-points): 76 s on 4 vCPUs (AMD EPYC)."]}}